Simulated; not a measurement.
{"formula": "NiRhZnIn", "space_group": "F-43m", "property": "Bader charges", "method": {"name": "r²SCAN, with Bader's analysis of the density", "program": "our DFT code", "known_error": "In our tests on over 100 crystals, our DFT code's and VASP's mean charges of an element differed by 0.01 e in the median, and by about 0.3 e at most, in perchlorates, where our DFT code's match a calculation with all the electrons."}, "notes": ["A Bader charge is not an oxidation state: in a salt it's usually smaller, and in an alloy it also counts how the atoms share the space.", "Our own script averages the atoms' charges, and gives any maximum of the density on a bond between two like atoms of a non-metal or metalloid to those atoms.", "Electrons between the atoms, as in an electride, count as an atom's unless the density has a maximum there."], "caution": "The crystal's structure or ground state is in some doubt; see the notes after the results.", "structure": {"cell": {"a": 6.111}, "sites": [["Ni", "4a", 0, 0, 0], ["Rh", "4b", 0.5, 0.5, 0.5], ["Zn", "4c", 0.25, 0.25, 0.25], ["In", "4d", 0.75, 0.75, 0.75]], "relaxed_in": "r²SCAN", "starting_structure": "a calculated one from the Open Quantum Materials Database"}, "values": {"mean_charges_e": {"Ni": -0.17, "Rh": -0.75, "Zn": 0.36, "In": 0.57}, "mean_basin_volumes_Å3": {"Ni": 13.0, "Rh": 17.6, "Zn": 11.8, "In": 14.7}}, "ground_state": {"method": "r²SCAN", "program": "our DFT code", "energy_above_hull_meV_per_atom": 75, "magnetic_order": "ferromagnetic", "kind_of_order_is_decided_in_this_method": false}, "notes_on_the_results": {"notes": ["The remaining notes are on the crystal's structure and ground state.", "The magnetic order is undecided, since the lowest states are too close to rank with confidence. DFT often gives a metal weak moments that the real one lacks, so this one's may not be real."]}, "run_times": {"this_property": ["Our DFT code, r²SCAN single point with Bader charges (4 atoms, 15×15×15 k-mesh, spin-polarised): 72 s on 4 vCPUs (AMD EPYC)."]}}